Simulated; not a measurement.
{"formula": "Mn2VO4", "space_group": "P1", "property": "electric field gradients and quadrupole couplings", "method": {"name": "r²SCAN+U (U = 1.7 eV on Mn and 1 eV on V)", "program": "dft", "known_error": "In our tests on 74 crystals, none a known magnet or with a U, 83 quadrupole couplings lay typically 10% from the measured ones, but small ones can be far off, and in four salts with nearly degenerate d orbitals Fe's Mössbauer splittings were mostly 1.6 to 3 times too large."}, "notes": ["The gradients are for atoms at rest. Vzz is the tensor's principal value of largest size. A coupling is the size of eQVzz/h, for the isotope's tabulated quadrupole moment Q (Stone, IAEA, INDC(NDS)-0833, 2021). A site's number counts its element's sites in the structure's order.", "The gradients are those of the magnetic state, whose order, uneven filling of the orbitals or slight distortion can give a site a gradient or an asymmetry that the structure's symmetry forbids. Where it makes a site's atoms differ, the largest is given. An NQR line leaves out the hyperfine field of that order, which would split it.", "The remaining notes are on the crystal's structure and ground state.", "In our tests on oxides, the gap in r²SCAN with a U missed measured ones by 0.5 eV on average, and was about as often too wide as too narrow.", "r²SCAN+U can choose the wrong magnetic order, or give one to a crystal that really has none."], "caution": "Some of these results are doubtful; see the notes after them.", "structure": {"cell": {"a": 6.101, "b": 6.11, "c": 17.065, "alpha": 89.96, "beta": 90.37, "gamma": 90.8}, "sites": [["Mn", "1a", 0, 0, 0], ["Mn", "1a", 0.0078, 0.2458, 0.1889], ["Mn", "1a", 0.2443, 0.7531, 0.624], ["Mn", "1a", 0.2481, 0.2502, 0.3734], ["Mn", "1a", 0.2459, 0.2543, 0.874], ["Mn", "1a", 0.4909, 0.258, 0.0651], ["Mn", "1a", 0.5016, 0.7436, 0.4334], ["Mn", "1a", 0.5014, 0.4964, 0.25], ["Mn", "1a", 0.5049, 0.7418, 0.9382], ["Mn", "1a", 0.4991, 0.5028, 0.749], ["Mn", "1a", 0.7455, 0.7545, 0.622], ["Mn", "1a", 0.7448, 0.7488, 0.1253], ["Mn", "1a", 0.9865, 0.7534, 0.3161], ["Mn", "1a", 0.9975, 0.0039, 0.5011], ["Mn", "1a", 0.9945, 0.7616, 0.8116], ["Mn", "1a", 0.9979, 0.2409, 0.6858], ["V", "1a", 0.2398, 0.7536, 0.1281], ["V", "1a", 0.4991, 0.9986, 0.2496], ["V", "1a", 0.4901, 0.258, 0.5631], ["V", "1a", 0.5017, 0.005, 0.7532], ["V", "1a", 0.7404, 0.2436, 0.3763], ["V", "1a", 0.75, 0.2558, 0.8765], ["V", "1a", 0.9952, 0.5147, 0.5003], ["V", "1a", 1.0008, 0.5013, 1.0015], ["O", "1a", 0.0163, 0.5154, 0.1168], ["O", "1a", 0.0225, 0.9627, 0.122], ["O", "1a", 0.2095, 0.2769, 0.9969], ["O", "1a", 0.2196, 0.7303, 0.4968], ["O", "1a", 0.237, 0.7307, 0.0095], ["O", "1a", 0.2293, 0.2556, 0.5031], ["O", "1a", 0.2486, 0.7652, 0.2423], ["O", "1a", 0.2745, 0.7678, 0.7473], ["O", "1a", 0.2944, 0.2488, 0.2514], ["O", "1a", 0.2869, 0.2199, 0.7502], ["O", "1a", 0.472, 0.5317, 0.1349], ["O", "1a", 0.4796, 0.9787, 0.1322], ["O", "1a", 0.4916, 0.5048, 0.6201], ["O", "1a", 0.4999, 0.013, 0.6233], ["O", "1a", 0.5092, 0.0195, 0.3668], ["O", "1a", 0.5175, 0.0148, 0.8667], ["O", "1a", 0.5232, 0.4602, 0.8722], ["O", "1a", 0.5192, 0.4724, 0.3645], ["O", "1a", 0.7038, 0.7499, 0.2499], ["O", "1a", 0.7122, 0.7841, 0.7422], ["O", "1a", 0.7427, 0.2337, 0.2572], ["O", "1a", 0.7359, 0.2666, 0.4995], ["O", "1a", 0.7341, 0.2382, 0.7594], ["O", "1a", 0.7627, 0.2698, 0.993], ["O", "1a", 0.7859, 0.7482, 0.4987], ["O", "1a", 0.7896, 0.7239, 0.0027], ["O", "1a", 0.9781, 0.0296, 0.3884], ["O", "1a", 0.9711, 0.0423, 0.878], ["O", "1a", 0.9834, 0.4775, 0.3902], ["O", "1a", 0.9798, 0.4882, 0.8826], ["O", "1a", 0.9888, 0.5025, 0.6091], ["O", "1a", 0.9987, 0.9828, 0.6125]], "relaxed_in": "r²SCAN+U (U = 1.7 eV on Mn and 1 eV on V)", "starting_structure": "a calculated one from the Materials Project"}, "values": {"sites": {"Mn1": {"Vzz_1e21_V_per_m2": 3.54, "asymmetry": 0.92, "isotope": "55Mn", "quadrupole_coupling_size_MHz": 28.3, "highest_NQR_line_MHz": 7.57}, "Mn2": {"Vzz_1e21_V_per_m2": -3.26, "asymmetry": 0.63, "isotope": "55Mn", "quadrupole_coupling_size_MHz": 26.0, "highest_NQR_line_MHz": 7.33}, "Mn3": {"Vzz_1e21_V_per_m2": 3.0, "asymmetry": 0.58, "isotope": "55Mn", "quadrupole_coupling_size_MHz": 23.9, "highest_NQR_line_MHz": 6.78}, "Mn4": {"Vzz_1e21_V_per_m2": -3.61, "asymmetry": 0.3, "isotope": "55Mn", "quadrupole_coupling_size_MHz": 28.8, "highest_NQR_line_MHz": 8.49}, "Mn5": {"Vzz_1e21_V_per_m2": 3.52, "asymmetry": 0.92, "isotope": "55Mn", "quadrupole_coupling_size_MHz": 28.1, "highest_NQR_line_MHz": 7.52}, "Mn6": {"Vzz_1e21_V_per_m2": 1.99, "asymmetry": 0.13, "isotope": "55Mn", "quadrupole_coupling_size_MHz": 15.9, "highest_NQR_line_MHz": 4.74}, "Mn7": {"Vzz_1e21_V_per_m2": 1.77, "asymmetry": 0.28, "isotope": "55Mn", "quadrupole_coupling_size_MHz": 14.1, "highest_NQR_line_MHz": 4.17}, "Mn8": {"Vzz_1e21_V_per_m2": -2.76, "asymmetry": 0.23, "isotope": "55Mn", "quadrupole_coupling_size_MHz": 22.0, "highest_NQR_line_MHz": 6.53}, "Mn9": {"Vzz_1e21_V_per_m2": 2.23, "asymmetry": 0.56, "isotope": "55Mn", "quadrupole_coupling_size_MHz": 17.8, "highest_NQR_line_MHz": 5.07}, "Mn10": {"Vzz_1e21_V_per_m2": -3.55, "asymmetry": 0.26, "isotope": "55Mn", "quadrupole_coupling_size_MHz": 28.3, "highest_NQR_line_MHz": 8.38}, "Mn11": {"Vzz_1e21_V_per_m2": 3.22, "asymmetry": 0.7, "isotope": "55Mn", "quadrupole_coupling_size_MHz": 25.7, "highest_NQR_line_MHz": 7.13}, "Mn12": {"Vzz_1e21_V_per_m2": -3.71, "asymmetry": 0.43, "isotope": "55Mn", "quadrupole_coupling_size_MHz": 29.6, "highest_NQR_line_MHz": 8.6}, "Mn13": {"Vzz_1e21_V_per_m2": 2.32, "asymmetry": 0.98, "isotope": "55Mn", "quadrupole_coupling_size_MHz": 18.5, "highest_NQR_line_MHz": 4.91}, "Mn14": {"Vzz_1e21_V_per_m2": 1.17, "asymmetry": 0.33, "isotope": "55Mn", "quadrupole_coupling_size_MHz": 9.35, "highest_NQR_line_MHz": 2.75}, "Mn15": {"Vzz_1e21_V_per_m2": 2.95, "asymmetry": 0.47, "isotope": "55Mn", "quadrupole_coupling_size_MHz": 23.5, "highest_NQR_line_MHz": 6.79}, "Mn16": {"Vzz_1e21_V_per_m2": -2.21, "asymmetry": 0.56, "isotope": "55Mn", "quadrupole_coupling_size_MHz": 17.6, "highest_NQR_line_MHz": 5.01}, "V1": {"Vzz_1e21_V_per_m2": 6.84, "asymmetry": 0.63, "Vzz_axis": "at 24° to its shortest bond (to O)", "isotope": "51V", "quadrupole_coupling_size_MHz": 8.6, "highest_NQR_line_MHz": 1.77}, "V2": {"Vzz_1e21_V_per_m2": -7.79, "asymmetry": 0.11, "Vzz_axis": "at 73° to its shortest bond (to O)", "isotope": "51V", "quadrupole_coupling_size_MHz": 9.79, "highest_NQR_line_MHz": 2.1}, "V3": {"Vzz_1e21_V_per_m2": 6.1, "asymmetry": 0.76, "Vzz_axis": "at 54° to its shortest bond (to O)", "isotope": "51V", "quadrupole_coupling_size_MHz": 7.67, "highest_NQR_line_MHz": 1.54}, "V4": {"Vzz_1e21_V_per_m2": -3.57, "asymmetry": 0.82, "Vzz_axis": "at 72° to its shortest bond (to O)", "isotope": "51V", "quadrupole_coupling_size_MHz": 4.49, "highest_NQR_line_MHz": 0.892}, "V5": {"Vzz_1e21_V_per_m2": -7.0, "asymmetry": 0.17, "Vzz_axis": "towards a neighbouring O", "isotope": "51V", "quadrupole_coupling_size_MHz": 8.8, "highest_NQR_line_MHz": 1.88}, "V6": {"Vzz_1e21_V_per_m2": 4.17, "asymmetry": 0.61, "Vzz_axis": "at 22° to its shortest bond (to O)", "isotope": "51V", "quadrupole_coupling_size_MHz": 5.24, "highest_NQR_line_MHz": 1.08}, "V7": {"Vzz_1e21_V_per_m2": -1.78, "asymmetry": 0.73, "Vzz_axis": "at 61° to its shortest bond (to O)", "isotope": "51V", "quadrupole_coupling_size_MHz": 2.24, "highest_NQR_line_MHz": 0.452}, "V8": {"Vzz_1e21_V_per_m2": 4.13, "asymmetry": 0.58, "Vzz_axis": "at 20° to its shortest bond (to O)", "isotope": "51V", "quadrupole_coupling_size_MHz": 5.2, "highest_NQR_line_MHz": 1.07}, "O1": {"Vzz_1e21_V_per_m2": -1.08, "asymmetry": 0.14, "isotope": "17O", "quadrupole_coupling_size_MHz": 0.67, "highest_NQR_line_MHz": 0.2}, "O2": {"Vzz_1e21_V_per_m2": -0.62, "asymmetry": 0.63, "isotope": "17O", "quadrupole_coupling_size_MHz": 0.384, "highest_NQR_line_MHz": 0.108}, "O3": {"Vzz_1e21_V_per_m2": -0.63, "asymmetry": 0.95, "isotope": "17O", "quadrupole_coupling_size_MHz": 0.393, "highest_NQR_line_MHz": 0.105}, "O4": {"Vzz_1e21_V_per_m2": -2.59, "asymmetry": 0.98, "isotope": "17O", "quadrupole_coupling_size_MHz": 1.6, "highest_NQR_line_MHz": 0.426}, "O5": {"Vzz_1e21_V_per_m2": -1.13, "asymmetry": 0.86, "isotope": "17O", "quadrupole_coupling_size_MHz": 0.702, "highest_NQR_line_MHz": 0.19}, "O6": {"Vzz_1e21_V_per_m2": -3.48, "asymmetry": 0.86, "isotope": "17O", "quadrupole_coupling_size_MHz": 2.15, "highest_NQR_line_MHz": 0.582}, "O7": {"Vzz_1e21_V_per_m2": 1.9, "asymmetry": 0.13, "isotope": "17O", "quadrupole_coupling_size_MHz": 1.18, "highest_NQR_line_MHz": 0.352}, "O8": {"Vzz_1e21_V_per_m2": 2.16, "asymmetry": 0.64, "isotope": "17O", "quadrupole_coupling_size_MHz": 1.33, "highest_NQR_line_MHz": 0.375}, "O9": {"Vzz_1e21_V_per_m2": 2.08, "asymmetry": 0.64, "isotope": "17O", "quadrupole_coupling_size_MHz": 1.29, "highest_NQR_line_MHz": 0.361}, "O10": {"Vzz_1e21_V_per_m2": -0.89, "asymmetry": 0.14, "isotope": "17O", "quadrupole_coupling_size_MHz": 0.548, "highest_NQR_line_MHz": 0.164}, "O11": {"Vzz_1e21_V_per_m2": -2.04, "asymmetry": 0.65, "isotope": "17O", "quadrupole_coupling_size_MHz": 1.27, "highest_NQR_line_MHz": 0.355}, "O12": {"Vzz_1e21_V_per_m2": 1.22, "asymmetry": 0.43, "isotope": "17O", "quadrupole_coupling_size_MHz": 0.752, "highest_NQR_line_MHz": 0.218}, "O13": {"Vzz_1e21_V_per_m2": -2.99, "asymmetry": 0.63, "isotope": "17O", "quadrupole_coupling_size_MHz": 1.85, "highest_NQR_line_MHz": 0.521}, "O14": {"Vzz_1e21_V_per_m2": 2.7, "asymmetry": 0.54, "isotope": "17O", "quadrupole_coupling_size_MHz": 1.67, "highest_NQR_line_MHz": 0.477}, "O15": {"Vzz_1e21_V_per_m2": 0.89, "asymmetry": 0.66, "isotope": "17O", "quadrupole_coupling_size_MHz": 0.549, "highest_NQR_line_MHz": 0.153}, "O16": {"Vzz_1e21_V_per_m2": -1.65, "asymmetry": 1.0, "isotope": "17O", "quadrupole_coupling_size_MHz": 1.02, "highest_NQR_line_MHz": 0.27}, "O17": {"Vzz_1e21_V_per_m2": -0.81, "asymmetry": 0.93, "isotope": "17O", "quadrupole_coupling_size_MHz": 0.503, "highest_NQR_line_MHz": 0.135}, "O18": {"Vzz_1e21_V_per_m2": 1.91, "asymmetry": 0.64, "isotope": "17O", "quadrupole_coupling_size_MHz": 1.18, "highest_NQR_line_MHz": 0.331}, "O19": {"Vzz_1e21_V_per_m2": 2.67, "asymmetry": 0.61, "isotope": "17O", "quadrupole_coupling_size_MHz": 1.65, "highest_NQR_line_MHz": 0.467}, "O20": {"Vzz_1e21_V_per_m2": 1.67, "asymmetry": 0.41, "isotope": "17O", "quadrupole_coupling_size_MHz": 1.04, "highest_NQR_line_MHz": 0.301}, "O21": {"Vzz_1e21_V_per_m2": -1.77, "asymmetry": 0.75, "isotope": "17O", "quadrupole_coupling_size_MHz": 1.1, "highest_NQR_line_MHz": 0.302}, "O22": {"Vzz_1e21_V_per_m2": 3.15, "asymmetry": 0.74, "isotope": "17O", "quadrupole_coupling_size_MHz": 1.95, "highest_NQR_line_MHz": 0.538}, "O23": {"Vzz_1e21_V_per_m2": -1.43, "asymmetry": 0.65, "isotope": "17O", "quadrupole_coupling_size_MHz": 0.887, "highest_NQR_line_MHz": 0.249}, "O24": {"Vzz_1e21_V_per_m2": -1.57, "asymmetry": 0.47, "isotope": "17O", "quadrupole_coupling_size_MHz": 0.97, "highest_NQR_line_MHz": 0.28}, "O25": {"Vzz_1e21_V_per_m2": -2.28, "asymmetry": 0.31, "isotope": "17O", "quadrupole_coupling_size_MHz": 1.41, "highest_NQR_line_MHz": 0.416}, "O26": {"Vzz_1e21_V_per_m2": -0.64, "asymmetry": 0.96, "isotope": "17O", "quadrupole_coupling_size_MHz": 0.395, "highest_NQR_line_MHz": 0.105}, "O27": {"Vzz_1e21_V_per_m2": 3.47, "asymmetry": 0.43, "isotope": "17O", "quadrupole_coupling_size_MHz": 2.15, "highest_NQR_line_MHz": 0.622}, "O28": {"Vzz_1e21_V_per_m2": 0.52, "asymmetry": 0.93, "isotope": "17O", "quadrupole_coupling_size_MHz": 0.321, "highest_NQR_line_MHz": 0.086}, "O29": {"Vzz_1e21_V_per_m2": 1.33, "asymmetry": 0.98, "isotope": "17O", "quadrupole_coupling_size_MHz": 0.822, "highest_NQR_line_MHz": 0.218}, "O30": {"Vzz_1e21_V_per_m2": -1.55, "asymmetry": 0.65, "isotope": "17O", "quadrupole_coupling_size_MHz": 0.959, "highest_NQR_line_MHz": 0.269}, "O31": {"Vzz_1e21_V_per_m2": -0.96, "asymmetry": 0.81, "isotope": "17O", "quadrupole_coupling_size_MHz": 0.593, "highest_NQR_line_MHz": 0.162}, "O32": {"Vzz_1e21_V_per_m2": 3.17, "asymmetry": 0.48, "isotope": "17O", "quadrupole_coupling_size_MHz": 1.96, "highest_NQR_line_MHz": 0.566}}}, "ground_state": {"method": "r²SCAN+U", "program": "dft", "energy_above_hull_meV_per_atom": 29, "magnetic_order": "ferrimagnetic"}, "notes_on_the_results": {"notes": ["By Löwdin's projections, V1's d orbitals hold 3.17 electrons, and dxy + dx²−y² − (dxz + dyz)/2 − dz² is +0.57, with z along the axis of Vzz; V2's d orbitals hold 3.27 electrons, and dxy + dx²−y² − (dxz + dyz)/2 − dz² is −0.62, with z along the axis of Vzz; V5's d orbitals hold 3.28 electrons, and dxy + dx²−y² − (dxz + dyz)/2 − dz² is −0.62, with z along the axis of Vzz. These counts move charge from anions to cations, so they compare only between sites with like neighbours, and to about 0.03 electron. A positive imbalance makes Vzz more positive, but uneven p orbitals, which aren't counted, often outweigh it.", "Where the asymmetry is near 1, Vzz's sign and axis say little.", "The remaining notes are on the crystal's structure and ground state.", "Another structure of this formula, one built by analogy in space group C2/c, lies 20 meV per atom below the crystal.", "The electrons with a U may settle in several states, and this is the lowest that a search found in this cell."]}, "run_times": {"this_property": ["r²SCAN+U single point with electric field gradients (56 atoms, 128 k-points, spin-polarised): 13 min on 32 vCPUs (Intel Xeon).", "r²SCAN+U single point (56 atoms, 128 k-points, spin-polarised): 16 min on 32 vCPUs (Intel Xeon).", "Together these used 16 vCPU-hours."]}}